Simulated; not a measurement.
{"property": "XPS core-level shifts at a defect", "host": "Hf₀.₅Zr₀.₅O₂ in hafnia's polar orthorhombic form, with Hf and Zr in alternate (001) planes", "formula": "HfZrO4", "space_group": "Pc", "defect": "Ta on a site of Hf", "symbol": "Ta_Hf(+1)", "charge": 1, "series": ["Core-level shifts of the host's atoms around a guest on a site of Hf in Hf₀.₅Zr₀.₅O₂ in hafnia's polar orthorhombic form, with Hf and Zr in alternate (001) planes"], "method": "Every value is calculated by DFT, and not measured, in the plane-wave PAW program VASP 6.6.1. The cell has 144 sites, on a lattice from r²SCAN in our DFT code, with one mean-value k-point, a cutoff of 410 eV and the PAW files Hf_sv_GW, O, Ta_pv and Zr_sv. The start is the lowest state of this charge in an earlier search of many sites, shapes and spins, in r²SCAN and HSE06. Its relaxation is in the meta-GGA r²SCAN, as a closed shell. That state's bonds, charges and core levels are used to choose at most three atoms, within 5.5 Å of the defect. On that structure, r²SCAN, the screened hybrid HSE06 and the GGA PBEsol give each one's binding energy as the difference of two total energies (ΔSCF), without and with a whole core hole. Its electron leaves the cell, the valence electrons relax, and the atoms and the other core electrons are held. The hole has no spin, and there is no spin–orbit coupling. Such an energy holds a constant of the PAW file, so only its shift is given, from a reference in the same supercell. Our own code aligns each cell with the perfect one by its far atoms' core levels, and takes out the potential of a charged defect's images, as Kumagai and Oba's point charges (Phys. Rev. B 89, 195205) in the crystal's calculated static permittivity. Bader charges are from critic2, with the smooth valence density summed in the whole density's basins, so they can differ from all-electron ones. The warm-ups start from neutral atoms' density, which in a charged cell draws a harmless warning from VASP's mixer (BRMIX).", "definitions": "A positive shift is to a higher binding energy. It's that between two peaks of one sample, with one Fermi level, in the limit of few defects. A defect that moves the Fermi level also moves all the peaks together, which isn't counted. A charged defect's own potential is counted, with no screening by free carriers or by a nearby defect of the other sign. The initial-state part is from the Kohn–Sham core level in the ground state, and the screening part is the rest, which is negative where the electrons screen the hole better than at the reference. The final state is the one that an SCF with a closed shell reached, and there are no satellites, widths or intensities. Few atoms lie beside a dilute defect, so a shift doesn't show that its peak could be seen. A small v is a vacancy.", "lab_check": "This method missed its lab check, whose mark was a mean miss of 25%. On 36 shifts of a host's atom with one or two known bonds changed, r²SCAN's mean miss was 0.63 eV, or 56% of the measured shifts' mean size (59% in HSE06 and 52% in PBEsol). Of the 34 that were measured at 0.3 eV or more, it gave 33 the right sign and 1 almost no shift, but it gave the smaller shift of Si–H in silicon the wrong sign. All are lines of O, C, Si, Ge or As, so no metal's line was checked, and none was measured at a lone defect in a bulk crystal. They are of the same bond at a surface, at an interface or in a film, where its strain, screening and charge differ. Our shift was too large in 13 of the 14 where our defect was charged (mostly O–H), and too small in 15 of the 22 where it was neutral. On 6 shifts between two forms of a guest, mostly in heavily doped or implanted samples, r²SCAN's mean miss was 2.55 eV (89%), with every sign right. Most of that miss is from two shifts in SiO₂ between forms of opposite charge, which it made about 2.5 times too large.", "known_error": "In our tests in r²SCAN, a cell about twice as large moved 35 shifts at 16 charged defects by a mean 0.02 eV (1.5% of their mean size) and at most 0.08, and 12 shifts at 6 neutral ones by a mean 0.04 eV (6%) and at most 0.15, at a deep defect in silicon. A cutoff of 600 eV with harder PAW files for the light elements moved 20 shifts by a mean 0.01 eV (0.7%). Like atoms' core levels in the perfect cells differ by up to 0.04 eV, and mostly by under 0.01, so a shift of under 0.1 eV means little. Searching 61 defects again, with three times the random moves, found a lower state at 7 of their 183 stable charges (4%).", "notes": ["Ta's own line isn't given, as this defect is the reference for Ta's other forms in this crystal.", "In our tests on a few gas molecules, this PAW file for Hf, with its frozen core, made Hf 4f shifts from the HfO₂ molecule's line about 0.3 eV (19%) larger than all-electron ΔSCF's in PySCF."], "lines": [{"line": "O 1s", "atom": "O2", "which": "the O whose bonds the defect changes most, or one of several such, which is on or near a site of its own, 1.9 Å from the nearest part of the defect", "neighbours_in_r²SCAN": "1 Ta at 1.93 Å, 1 Hf at 2.22 Å and 1 Zr at 2.27 Å", "Bader_charge_in_r²SCAN_e": -1.26, "against": "the line of O on the same kind of site in the perfect crystal", "shift_eV": {"r²SCAN": 0.57, "HSE06": 0.59, "PBEsol": 0.54}, "shift_from_the_mean_line_of_all_its_sites_eV": {"r²SCAN": 0.34, "HSE06": 0.35, "PBEsol": 0.31}, "agreement_between_methods": "The three methods agree on the sign. They span 0.05 eV, or 9% of their mean size.", "parts_in_r²SCAN_eV": {"initial_state": 0.7, "screening": -0.13}, "alignment_and_images_included_in_r²SCAN_eV": 0.08, "reference_sites_in_r²SCAN": [{"share": 0.25, "neighbours": "2 Hf at 2.12 to 2.24 Å and 2 Zr at 2.15 to 2.26 Å", "Bader_charge_e": -1.34, "shift_from_the_mean_eV": 0.21}, {"share": 0.25, "neighbours": "2 Hf at 2.13 to 2.25 Å and 2 Zr at 2.13 to 2.26 Å", "Bader_charge_e": -1.34, "shift_from_the_mean_eV": 0.23}, {"is_this_atom's": true, "share": 0.25, "neighbours": "2 Hf at 2.04 to 2.13 Å and 1 Zr at 2.17 Å", "Bader_charge_e": -1.32, "shift_from_the_mean_eV": -0.22}, {"share": 0.25, "neighbours": "2 Zr at 2.04 to 2.16 Å and 1 Hf at 2.13 Å", "Bader_charge_e": -1.32, "shift_from_the_mean_eV": -0.22}]}, {"line": "Zr 3d", "atom": "Zr17", "which": "of the Zr at and around the defect, the one with the largest initial-state shift, which is on or near a site of its own, 3.7 Å from the nearest part of the defect", "neighbours_in_r²SCAN": "7 O at 2.08 to 2.26 Å", "Bader_charge_in_r²SCAN_e": 2.68, "against": "the line of Zr in the perfect crystal", "shift_eV": {"r²SCAN": 0.22, "HSE06": 0.23, "PBEsol": 0.22}, "agreement_between_methods": "The three methods agree on the sign. They span 0.01 eV, or 4% of their mean size.", "parts_in_r²SCAN_eV": {"initial_state": 0.24, "screening": -0.02}, "alignment_and_images_included_in_r²SCAN_eV": 0.08, "reference_sites_in_r²SCAN": [{"neighbours": "7 O at 2.04 to 2.26 Å", "Bader_charge_e": 2.67}]}, {"line": "Hf 4f", "atom": "Hf18", "which": "of the Hf at and around the defect, the one with the largest initial-state shift, which is on or near a site of its own, 3.8 Å from the nearest part of the defect", "neighbours_in_r²SCAN": "7 O at 2.03 to 2.24 Å", "Bader_charge_in_r²SCAN_e": 2.66, "against": "the line of Hf in the perfect crystal", "shift_eV": {"r²SCAN": 0.19, "HSE06": 0.2, "PBEsol": 0.19}, "agreement_between_methods": "The three methods agree on the sign. They span 0.01 eV, or 5% of their mean size.", "parts_in_r²SCAN_eV": {"initial_state": 0.19, "screening": 0.0}, "alignment_and_images_included_in_r²SCAN_eV": 0.08, "reference_sites_in_r²SCAN": [{"neighbours": "7 O at 2.04 to 2.25 Å", "Bader_charge_e": 2.66}]}], "structure_in_r²SCAN": {"shape": "One Ta lies on a 7-fold site of Hf, with 7 O at 1.93 to 2.21 Å.", "largest_force_eV_per_Å": 0.02, "triplet_above_the_closed_shell_at_this_structure_and_k_point_eV": 4.43, "nearest_and_most_shifted_atoms": {"columns": "atom, x, y and z (Å from the defect's middle), Bader charge (e), and initial-state shift (eV; Hf 4f, O 1s and Zr 3d) from its own site in the perfect crystal, or for one of the defect's own atoms from its reference", "rows": ["Ta1 0.000 0.000 0.000 +2.94 –", "O2 -0.871 1.586 -0.658 -1.26 +0.70", "O3 0.979 -1.305 -1.213 -1.30 +0.51", "O4 0.477 0.971 1.732 -1.29 +0.43", "O5 -1.321 -0.952 1.237 -1.31 +0.44", "O6 1.691 0.982 -0.654 -1.30 +0.44", "O7 -1.560 -0.949 -1.218 -1.32 +0.29", "O8 1.244 -1.339 1.248 -1.32 +0.28", "O9 -2.131 1.715 1.833 -1.32 +0.12", "Zr10 2.311 0.013 -2.535 +2.67 +0.19", "Zr11 2.309 0.005 2.544 +2.67 +0.17", "O12 0.523 0.994 -3.251 -1.31 +0.14", "Zr13 -0.338 -2.376 -2.533 +2.67 +0.15", "Zr14 -0.327 -2.366 2.552 +2.68 +0.16", "Hf15 -2.637 -2.348 0.006 +2.66 +0.15", "Hf16 2.639 -2.367 0.017 +2.66 +0.15", "Zr17 -0.339 2.692 2.555 +2.68 +0.24", "Hf18 -2.663 2.700 0.035 +2.66 +0.19"]}, "primitive_cell_Å": ["0.0000 5.0511 0.0000", "-0.0077 0.0000 5.0781", "5.2654 0.0000 -0.0080"], "supercell_matrix": [[-2, 1, -1], [1, -2, -1], [-1, -2, 1]], "nearest_image_Å": 12.5}, "run_times": ["r²SCAN relaxation in VASP, with core levels and a triplet's single point (144 atoms): 1,055 s on 16 vCPUs (Intel Xeon).", "r²SCAN relaxation of the perfect cell in VASP, with core levels (144 atoms): 748 s on 16 vCPUs (AMD EPYC).", "r²SCAN single point in VASP, and its Bader charges in critic2, 2 runs (144 atoms): 243 to 354 s each on 16 vCPUs (AMD EPYC).", "r²SCAN single points without a core hole and with each, in VASP, from a semilocal warm-up, 4 runs (144 atoms): 438 to 1,071 s each on 16 vCPUs (AMD EPYC, Intel Xeon).", "HSE06 single point without a core hole, in VASP, from a semilocal warm-up, 2 runs (144 atoms): 1,276 to 1,345 s each on 16 vCPUs (AMD EPYC, Intel Xeon).", "HSE06 single point with a core hole, in VASP, from a semilocal warm-up, 9 runs (144 atoms): 814 to 1,690 s each on 16 vCPUs (AMD EPYC, Intel Xeon).", "PBEsol single points without a core hole and with each, in VASP, from a semilocal warm-up, 4 runs (144 atoms): 208 to 577 s each on 16 vCPUs (AMD EPYC).", "PBEsol single point without a core hole, in VASP, from a semilocal warm-up (144 atoms): 122 s on 16 vCPUs (AMD EPYC)."]}